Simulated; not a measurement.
{"formula": "CrAsTe", "space_group": "P2_13", "property": "electric field gradients and quadrupole couplings", "method": {"name": "r²SCAN", "program": "dft", "known_error": "In our tests on 74 crystals, none a known magnet or with a U, 83 quadrupole couplings lay typically 10% from the measured ones, but small ones can be far off, and in four salts with nearly degenerate d orbitals Fe's Mössbauer splittings were mostly 1.6 to 3 times too large."}, "notes": ["The gradients are for atoms at rest. Vzz is the tensor's principal value of largest size. A coupling is the size of eQVzz/h, for the isotope's tabulated quadrupole moment Q (Stone, IAEA, INDC(NDS)-0833, 2021).", "Spin–orbit coupling is left out, which can move the gradients at and beside Te. In our tests it moved some heavy elements' by next to nothing, and Bi's in Bi₂Se₃ by over half.", "The gradients are those of the magnetic state, whose order, uneven filling of the orbitals or slight distortion can give a site a gradient or an asymmetry that the structure's symmetry forbids. Where it makes a site's atoms differ, the largest is given. An NQR line leaves out the hyperfine field of that order, which would split it.", "The remaining notes are on the crystal's structure and ground state.", "r²SCAN can choose the wrong magnetic order, or give one to a crystal that really has none."], "caution": "The crystal's structure or ground state is in some doubt; see the notes after the results.", "values": {"sites": {"Cr": {"Vzz_1e21_V_per_m2": -0.196, "asymmetry": 0.0, "isotope": "53Cr", "quadrupole_coupling_size_MHz": 0.712, "highest_NQR_line_MHz": 0.356}, "As": {"Vzz_1e21_V_per_m2": 29.0, "asymmetry": 0.0, "Vzz_axis": "along ⟨111⟩ (towards a neighbouring Te)", "isotope": "75As", "quadrupole_coupling_size_MHz": 218, "highest_NQR_line_MHz": 109}, "Te": {"Vzz_1e21_V_per_m2": 37.2, "asymmetry": 0.0}}}, "structure": {"cell": {"a": 6.39}, "sites": [["Cr", "4a", 0.2655, 0.2655, 0.2655], ["As", "4a", 0.8689, 0.8689, 0.8689], ["Te", "4a", 0.6325, 0.6325, 0.6325]], "relaxed_in": "r²SCAN", "starting_structure": "a calculated one from the Alexandria database"}, "ground_state": {"method": "r²SCAN", "program": "dft", "energy_above_hull_meV_per_atom": 5, "magnetic_order": "ferromagnetic"}, "notes_on_the_results": {"notes": ["Among the atoms of As, Vzz lies along 4 different directions.", "By Löwdin's projections, As's p orbital along the axis of Vzz holds 0.94 electrons, and the two across it 1.39 each on average. These counts move charge from anions to cations, so they compare only between sites with like neighbours, and to about 0.03 electron. In our tests such counts followed large changes of a gradient, but not always those of about 10%.", "The remaining notes are on the crystal's structure and ground state.", "Without a U, the gap in r²SCAN of a compound with moments on an open d shell can be several times too narrow."]}, "run_times": {"this_property": ["r²SCAN single point with electric field gradients (12 atoms, 128 k-points, spin-polarised): 48 s on 4 vCPUs (AMD EPYC).", "r²SCAN single point (12 atoms, 128 k-points, spin-polarised): 57 s on 4 vCPUs (AMD EPYC).", "Together these used 7.0 vCPU-minutes."]}}